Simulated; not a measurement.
{"step": "Al(CH3)3* → Al(CH3)2* + CH3*", "covered_by": "F*, 21 in the cell, or 15.1 a nm²", "face": "Al₃Ta(110)", "about": "Part of a network of reactions for the thermal atomic layer deposition of Al3Ta on itself. The slab was cut from the crystal at rev-vdW-DF2's lattice (a = 3.846, c = 8.550 Å), and is 8.1 Å thick, with its lowest 57% of atoms held and Al outermost. In rev-vdW-DF2 it had the lowest surface energy of 23 endings of 9 low-index faces that aren't polar, each in its smallest cell, at chemical potentials midway between those of the film's equilibria with its two neighbouring solids. In rev-vdW-DF2's tests of this slab with Cl, CO and an adatom, a finer k-mesh than the energies' moved an energy of adsorption by up to 0.01 eV (0.7%), a wider cell (where the site was the same) by 0.01 eV (0.6%), and more held layers by 0.04 eV (2.3%), where the percentages are of those energies' mean size.", "method": "Plane-wave PAW DFT in our DFT code. rev-vdW-DF2 made the structures and vibrations, from starts that learned potentials proposed, and r²SCAN+rVV10, optB88-vdW and RPBE are single points on those structures. optB88-vdW is close kin to rev-vdW-DF2, so their agreement shows little. RPBE has no dispersion, so it binds large fragments too weakly, to the slab and to each other. A star marks what is adsorbed. Energies are electronic, with no zero-point energy unless they say so. PET-MAD ran with D3 dispersion. The slab is Al66Ta18, with its lowest 48 atoms held, in a cell of 1.40 nm² by 27.5 Å, with a dipole correction. Its k-mesh is 2×2 shifted for structures and 3×3 for energies, which are extrapolated from a Gaussian smearing of 0.2 eV. Each energy had a search for lower electronic states. rev-vdW-DF2's also tested for a magnet, and the other methods have spin only where it found one. In a bond or a structure the slab's atoms are marked (s) and the layer's (l), and z is from the slab's highest atom under the layer alone. Atoms count as bonded within 1.22 times the sum of their covalent radii plus 0.1 Å, and hollows of different stacking aren't told apart. Wavenumbers are with the slab held still, so by the reduced mass the stretch of a bond to one of its atoms is too low, by up to about half where that atom is much the lighter. The layer is held still too, so the stretch of a heavy atom's bond to one of its light atoms can be several times too low. The layer's copies are spectators, and whatever the equation names is added to them. Every structure has that same count, which stay whole on the slab but are arranged anew, and its energy is taken against the layer alone, as its own search arranged it, which needn't be the lowest way. What is added can squeeze the spectators into the rest of a small cell, which can cost more than on a wide face at this coverage. Only a metal atom that is added, bare or in a complex, may bond to spectators, and not if one of its ligands is their like. Any other bond to one counts as another species, and so as another step. Whether such a layer would form, or last at a process's temperature, isn't tested here. Each reactant and product is at its lowest found, in a cell of its own with the whole layer. But Al(CH3)3* was sought by landing the free molecule, so a lower form may lie behind a barrier. A path may pass through such a form, and the values still count from the given one.", "the_layer_alone_in_rev-vdW-DF2": {"copies_by_their_bonds": {"F to 2 Al": 15, "F to 1 Al and 1 Ta": 3, "F to 1 Al": 2, "F to 2 Al and 1 Ta": 1}, "copies_under_a_slab_atom": 1, "it_rebuilds_the_face": "It moves atoms of the slab by up to about 1.6 Å."}, "search": "The learned potential PET-MAD began 18 scans and 40 guesses with the bonds half made, tried tops in 64 further arrangements of the spectators, and refined the lowest. A further search put DFT's top on the clean face among the spectators. DFT tried only the lowest few paths, and a lower one may exist. Moves between sites, of the spectators too, are taken to be faster than the step.", "known_errors": ["Against 15 barriers of small molecules on Ru, Rh, Ir and NiAl, derived from measurements (three are those of functionals that match molecular beams, one of them RPBE), the mean absolute error was 0.41 eV (46% of the mean size) in rev-vdW-DF2, 0.50 (55%) in r²SCAN+rVV10, 0.35 (39%) in optB88-vdW and 0.16 (18%) in RPBE. On average rev-vdW-DF2 put the 7 from the gas 0.56 eV (77%) too low, the 5 splittings on the surface 0.29 eV (31%) too low and the 3 recombinations 0.28 eV (22%) too high. In rev-vdW-DF2, 29 differences between them of over 0.2 eV (0.87 on average) were 58% off, and 86% had the right sign. So rev-vdW-DF2 missed our pass mark (0.2 eV and 25%, with differences under 50% off and 85% right in sign). RPBE met it. Trends between faces are barely tested. No measured case had a halogen, a precursor or a large ligand, or was on Mo or a silicide.", "In all 26 whole reactions that were checked against tabulated enthalpies (of metal halides, carbonyls and RuO₄), all four methods put the way from the gaseous precursor to the film too far uphill, by a mean 1.6 to 1.9 eV a molecule (47% to 57% of the mean size). Their spread doesn't show this error, and how it's shared among the steps is unknown.", "That check is of clean faces. Among spectators only two values were checked, water's binding among O on Ru and CO's barrier to burning among O on Rh (with 0.44 of a layer, against the measured 0.5), and the mean absolute error was 0.18 eV (20% of the mean size) in rev-vdW-DF2, 0.33 (37%) in r²SCAN+rVV10, 0.18 (21%) in optB88-vdW and 0.27 (30%) in RPBE. These are too few for a pass.", "A lower arrangement may exist. A fragment that is no step's reactant has seldom had such a start.", "Of 161 random states and tops on covered faces, a search twice as long from another seed found one lower by over 0.1 eV for 29 (18%), by 1.12 eV at most, and only a higher one for 25. It found one for 1 of the 2 that had none.", "In 14 random cases with no spin in the narrower cells, VASP's r²SCAN+rVV10 gave the saddles' heights over their two ends within 0.008 eV of this program's on average (1.0% of their mean size), and 0.04 eV at worst."], "outcome": "On the lowest proposed path DFT couldn't converge this step's saddle, so the barrier is only an estimate, which may be too high or too low. The top is no stationary point: DFT relaxed it with its reacting coordinates held where PET-MAD's path was highest, and with springs on any other bond within the adsorbate that was about to part. Its distances from the slab were held too, as a first relaxation slid away from that point or was otherwise unsound. ", "top_above_the_free_molecule_eV": {"clean": {"rev-vdW-DF2": -0.87, "r²SCAN+rVV10": -1.01, "optB88-vdW": -0.83, "RPBE": 0.01}}, "in_rev-vdW-DF2": {"apart": {"Al(CH3)3*": "C to 1 Al; Al to a spectator's F"}, "at_the_top": {"bonds_to_the_slab_Å": {"C6–Al(s)": [2.45]}, "own_bonds_Å": {"Al1–C2": 1.96, "Al1–C6": 2.04, "Al1–C10": 1.96}, "bader_charge_e": 0.11, "bader_charges_e": {"Al1": 2.35, "C2": -0.7, "C6": -0.81, "C10": -0.71}, "work_function_eV": {"the_layer_alone": 5.47, "with_it": 4.94}, "wavenumbers_cm-1": "39 45 78 98 113 129 139 167 184 218 245 313 428 516 569 575 601 633 694 710 712 1193 1197 1253 1392 1402 1404 1410 1413 1418 2837 2889 2923 2925 2988 2993 2995 2998 3001", "to_the_nearest_spectators_Å": ["Al1–F(l) 1.86", "H8–F(l) 2.50", "H5–F(l) 2.97"], "structure_Å": "Al1 0.00 0.00 3.08; C2 0.02 -1.82 3.80; H3 1.05 -2.23 3.79; H4 -0.33 -1.88 4.84; H5 -0.61 -2.50 3.20; C6 -1.97 0.52 2.95; H7 -2.58 -0.39 2.80; H8 -2.71 1.35 2.88; H9 -1.84 0.62 4.05; C10 1.12 1.50 3.66; H11 0.96 2.41 3.07; H12 0.94 1.77 4.72; H13 2.19 1.24 3.58; Al(s) -2.13 1.68 0.80; F(l) 0.54 -0.29 1.32; F(l) -2.52 3.34 1.37; F(l) -0.92 -3.06 0.31"}}, "notes": ["On the clean face, the saddle's mode hardly changes the reacting Al–C distance, so it's mainly another motion, such as a turn, a slide or an approach to the slab.", "The two faces' tops are bound in unlike ways, so their difference includes a change of path."], "doubts": ["The barrier to getting through the layer from the gas has no estimate here, and may be what limits this step."], "notes_on_the_results": {"doubts": ["Al(CH3)3*, with the layer, moves an atom of the slab by about 1.8 Å, so it doesn't simply lie on the face as that was cut.", "The top, with the layer, moves an atom of the slab by about 1.83 Å, so it doesn't simply lie on the face as that was cut."]}, "run_times": ["a search for a fragment's layers with the learned potential PET-MAD (114 atoms): 6,255 s on 16 vCPUs (AMD EPYC).", "anneals by molecular dynamics, and relaxations with a learned potential, and not DFT (105 atoms): 99 s on one shared H100.", "relaxations with a learned potential, and not DFT (105 atoms): 2 s on one shared H100.", "rev-vdW-DF2 relaxation of a slab in our DFT code, 5 runs (105 atoms): 83 to 535 s each on 16 vCPUs (AMD EPYC, Intel Xeon).", "rev-vdW-DF2 single point on a slab in our DFT code, with a search for lower electronic states, 6 runs (105 to 118 atoms): 84 to 1,071 s each on 16 vCPUs (AMD EPYC, Intel Xeon).", "a search for a fragment's poses with the learned potential PET-MAD (97 atoms): 1,366 s on 16 vCPUs (Intel Xeon).", "a search for a step's saddles with the learned potential PET-MAD, 3 runs (97 to 118 atoms): 823 to 2,041 s each on 16 vCPUs (AMD EPYC, Intel Xeon).", "a search for a fragment's poses among spectators with the learned potential PET-MAD (118 atoms): 1,899 s on 16 vCPUs (Intel Xeon).", "rev-vdW-DF2 search for a saddle and its ends in our DFT code, with the learned potential PET-MAD choosing the steps, 2 runs (118 atoms): 1,285 to 1,534 s each on 16 vCPUs (AMD EPYC, Intel Xeon).", "r²SCAN+rVV10 single point on a slab in our DFT code, with a search for lower electronic states, 3 runs (105 to 118 atoms): 141 to 437 s each on 16 vCPUs (AMD EPYC, Intel Xeon).", "optB88-vdW single point on a slab in our DFT code, with a search for lower electronic states, 3 runs (105 to 118 atoms): 57 to 254 s each on 16 vCPUs (AMD EPYC, Intel Xeon).", "RPBE single point on a slab in our DFT code, with a search for lower electronic states, 3 runs (105 to 118 atoms): 56 to 136 s each on 16 vCPUs (Intel Xeon).", "rev-vdW-DF2 relaxation of a held top in our DFT code, with the learned potential PET-MAD choosing the steps (118 atoms): 165 s on 16 vCPUs (AMD EPYC).", "rev-vdW-DF2 force constants of an adsorbate by finite differences in our DFT code, 3 runs (118 atoms): 480 to 1,224 s each on 16 vCPUs (AMD EPYC, Intel Xeon)."]}